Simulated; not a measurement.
{"material": "amorphous Si₀.₅Y₀.₅O₁.₀₇N₀.₄₆ on GaN", "family": "amorphous insulators on GaN and silicon carbide", "design": {"channel": "GaN", "host": "Si", "guest": "Y", "share": 0.5, "nitrogen": 0.3}, "what": "one periodic stack of amorphous Si₀.₅Y₀.₅O₁.₀₇N₀.₄₆ and GaN(0001), with two interfaces", "formula": "Ga120Y23H18N143O55Si23", "method": "Quenched from the melt with the learned potential PET-MAD, and partly relaxed in r²SCAN with the channel's inner planes held. The barriers use this stack's line-up, HSE06 edges for the channel, and dielectric-dependent PBE0 edges for the vibrating glass. The channel is two mirrored halves, whose backs are capped with hydrogen and face each other across a gap.", "check_against_measurements": {"summary": "Barriers for holes were compared with 18 photoemission values from three groups, mostly of simple oxides on GaN. A change of insulator within one group's values was 0.63 eV off, against 1.03 eV for predicting no change, but among the metal oxides alone it was hardly better than predicting no change. Barriers for electrons failed the same check (1.6 eV off, no better than no change), and oxynitrides, the interface's own dipole and the other properties are unchecked.", "properties": {"barrier for holes": {"bar": "missed, with an error in a change of 0.63 eV, where 0.5 was allowed and predicting no change gives 1.03", "least_change_taken_as_resolved": "0.65 eV"}}, "failed": {"barrier for electrons": "an error in a change of 1.63 eV, against a bar of 0.50 and 1.60 for predicting no change"}}, "known_limit": "Against 12 measured cases on GaN and SiC, ten of this method's conduction edges were within about 0.8 eV, as often high as low. MgO's was about 3 eV too low, and that of an oxide of Al and Ti 1.5 eV too high. So a change in the barrier for electrons between insulators was no better than predicting none.", "caveats": ["By our own rule, a cell is partly crystallised if its cations' strongest Bragg peak is over half a perfect crystal's. Glassy ones have 0.15 to 0.4 of it, and some lie between.", "The hybrid's gaps of these glasses can miss those of real films by about 2 eV either way. Silica's is 9.9 eV against a measured 8.9 (Afanas'ev and Stesmans, 2000), and MgO's barriers on GaN are 2.3 eV for holes and 0.1 for electrons, against a measured 1.2 and 2.8 (Supardan and colleagues, 2019)."], "against_photoemission": "This very pair wasn't compared. In the check's SiO₂ on GaN, the barrier for holes is within 0.1 eV of the median of 2 series of measurements (whose values span 1.2 eV). Nitrogen moves the valence edge, and this design may miss by another amount.", "quench_ps": 13.8, "partly_crystallised": false, "strongest_bragg_peak_of_the_cations": 0.398, "barriers_ev": {"electrons": 2.392, "holes": -0.246}, "r2scan_gap_at_one_k_point_ev": 0.839, "largest_force_left_ev_angstrom": 0.053, "structure_from_learned_potential": {"lattice_angstrom": [[9.567, 5.524, 0.0], [-9.567, 5.524, 0.0], [0.0, 0.0, 46.81]], "sites_fractional": [["Ga", 0.984, 0.4882, 0.6014], ["Ga", 0.1771, 0.8277, 0.6008], ["Ga", 0.0026, 0.9973, 0.5966], ["Ga", 0.1648, 0.327, 0.5939], ["Ga", 0.3254, 0.6492, 0.6002], ["Ga", 0.3352, 0.1698, 0.5972], ["Ga", 0.5112, 0.4992, 0.5996], ["Ga", 0.6666, 0.8306, 0.6014], ["Ga", 0.5061, 0.003, 0.5996], ["Ga", 0.6839, 0.335, 0.598], ["Ga", 0.8364, 0.6705, 0.5994], ["Ga", 0.8403, 0.1603, 0.6017], ["N", 0.1598, 0.6548, 0.5873], ["N", 0.3359, 0.9998, 0.5868], ["N", 0.1676, 0.1609, 0.5833], ["N", 0.3399, 0.4941, 0.585], ["N", 0.4949, 0.8264, 0.5883], ["N", 0.5096, 0.3299, 0.5859], ["N", 0.6706, 0.6693, 0.5855], ["N", 0.8327, 0.9941, 0.5852], ["N", 0.675, 0.1656, 0.5856], ["N", 0.8336, 0.5072, 0.5841], ["N", 0.0096, 0.8305, 0.5866], ["N", 0.9976, 0.3315, 0.585], ["Ga", 0.165, 0.6644, 0.5447], ["Ga", 0.3334, 0.9995, 0.5442], ["Ga", 0.1665, 0.1654, 0.5422], ["Ga", 0.3353, 0.5005, 0.5434], ["Ga", 0.4997, 0.8322, 0.545], ["Ga", 0.5018, 0.3336, 0.5438], ["Ga", 0.6675, 0.6676, 0.544], ["Ga", 0.8324, 0.9996, 0.5439], ["Ga", 0.6682, 0.1667, 0.5439], ["Ga", 0.8337, 0.5014, 0.5431], ["Ga", 0.0013, 0.8321, 0.5441], ["Ga", 0.9979, 0.3331, 0.5437], ["N", 0.0, 0.5, 0.5302], ["N", 0.1667, 0.8333, 0.5302], ["N", 0.0, 0.0, 0.5302], ["N", 0.1667, 0.3333, 0.5302], ["N", 0.3333, 0.6667, 0.5302], ["N", 0.3333, 0.1667, 0.5302], ["N", 0.5, 0.5, 0.5302], ["N", 0.6667, 0.8333, 0.5302], ["N", 0.5, 0.0, 0.5302], ["N", 0.6667, 0.3333, 0.5302], ["N", 0.8333, 0.6667, 0.5302], ["N", 0.8333, 0.1667, 0.5302], ["Ga", 0.0, 0.5, 0.4884], ["Ga", 0.1667, 0.8333, 0.4884], ["Ga", 0.0, 0.0, 0.4884], ["Ga", 0.1667, 0.3333, 0.4884], ["Ga", 0.3333, 0.6667, 0.4884], ["Ga", 0.3333, 0.1667, 0.4884], ["Ga", 0.5, 0.5, 0.4884], ["Ga", 0.6667, 0.8333, 0.4884], ["Ga", 0.5, 0.0, 0.4884], ["Ga", 0.6667, 0.3333, 0.4884], ["Ga", 0.8333, 0.6667, 0.4884], ["Ga", 0.8333, 0.1667, 0.4884], ["N", 0.1667, 0.6667, 0.4748], ["N", 0.3333, 1.0, 0.4748], ["N", 0.1667, 0.1667, 0.4748], ["N", 0.3333, 0.5, 0.4748], ["N", 0.5, 0.8333, 0.4748], ["N", 0.5, 0.3333, 0.4748], ["N", 0.6667, 0.6667, 0.4748], ["N", 0.8333, 1.0, 0.4748], ["N", 0.6667, 0.1667, 0.4748], ["N", 0.8333, 0.5, 0.4748], ["N", 0.0, 0.8333, 0.4748], ["N", 1.0, 0.3333, 0.4748], ["Ga", 0.1667, 0.6667, 0.4329], ["Ga", 0.3333, 1.0, 0.4329], ["Ga", 0.1667, 0.1667, 0.4329], ["Ga", 0.3333, 0.5, 0.4329], ["Ga", 0.5, 0.8333, 0.4329], ["Ga", 0.5, 0.3333, 0.4329], ["Ga", 0.6667, 0.6667, 0.4329], ["Ga", 0.8333, 1.0, 0.4329], ["Ga", 0.6667, 0.1667, 0.4329], ["Ga", 0.8333, 0.5, 0.4329], ["Ga", 0.0, 0.8333, 0.4329], ["Ga", 1.0, 0.3333, 0.4329], ["N", 0.0, 0.5, 0.4193], ["N", 0.1667, 0.8333, 0.4193], ["N", 0.0, 0.0, 0.4193], ["N", 0.1667, 0.3333, 0.4193], ["N", 0.3333, 0.6667, 0.4193], ["N", 0.3333, 0.1667, 0.4193], ["N", 0.5, 0.5, 0.4193], ["N", 0.6667, 0.8333, 0.4193], ["N", 0.5, 0.0, 0.4193], ["N", 0.6667, 0.3333, 0.4193], ["N", 0.8333, 0.6667, 0.4193], ["N", 0.8333, 0.1667, 0.4193], ["Ga", 0.0, 0.5, 0.3775], ["Ga", 0.1667, 0.8333, 0.3775], ["Ga", 0.0, 0.0, 0.3775], ["Ga", 0.1667, 0.3333, 0.3775], ["Ga", 0.3333, 0.6667, 0.3775], ["Ga", 0.3333, 0.1667, 0.3775], ["Ga", 0.5, 0.5, 0.3775], ["Ga", 0.6667, 0.8333, 0.3775], ["Ga", 0.5, 0.0, 0.3775], ["Ga", 0.6667, 0.3333, 0.3775], ["Ga", 0.8333, 0.6667, 0.3775], ["Ga", 0.8333, 0.1667, 0.3775], ["N", 0.1667, 0.6667, 0.3638], ["N", 0.3333, 1.0, 0.3638], ["N", 0.1667, 0.1667, 0.3638], ["N", 0.3333, 0.5, 0.3638], ["N", 0.5, 0.8333, 0.3638], ["N", 0.5, 0.3333, 0.3638], ["N", 0.6667, 0.6667, 0.3638], ["N", 0.8333, 1.0, 0.3638], ["N", 0.6667, 0.1667, 0.3638], ["N", 0.8333, 0.5, 0.3638], ["N", 0.0, 0.8333, 0.3638], ["N", 1.0, 0.3333, 0.3638], ["H", 0.3333, 1.0, 0.342], ["H", 0.1667, 0.1667, 0.342], ["H", 0.3333, 0.5, 0.342], ["H", 0.5, 0.8333, 0.342], ["H", 0.6667, 0.6667, 0.342], ["H", 0.6667, 0.1667, 0.342], ["H", 0.8333, 0.5, 0.342], ["H", 0.0, 0.8333, 0.342], ["H", 1.0, 0.3333, 0.342], ["Ga", 0.0111, 0.5299, 0.9977], ["Ga", 0.1574, 0.8177, 0.9975], ["Ga", 0.0129, 0.0196, 0.9993], ["Ga", 0.1698, 0.3431, 0.0026], ["Ga", 0.3351, 0.6665, 0.0028], ["Ga", 0.336, 0.1691, 0.0013], ["Ga", 0.4994, 0.5085, 0.0006], ["Ga", 0.6716, 0.8453, 0.001], ["Ga", 0.4878, 0.9961, 0.9987], ["Ga", 0.6782, 0.3476, 0.0034], ["Ga", 0.8338, 0.6738, 0.9988], ["Ga", 0.8312, 0.1793, 0.9997], ["N", 0.178, 0.6738, 0.0173], ["N", 0.322, 0.9974, 0.0137], ["N", 0.1745, 0.1775, 0.0149], ["N", 0.3379, 0.503, 0.0162], ["N", 0.5038, 0.839, 0.0134], ["N", 0.5034, 0.3412, 0.0119], ["N", 0.6677, 0.6742, 0.0131], ["N", 0.8405, 0.014, 0.0119], ["N", 0.6598, 0.1675, 0.0133], ["N", 0.8415, 0.5176, 0.0157], ["N", 1.0, 0.8441, 0.0108], ["N", 0.0006, 0.3477, 0.0112], ["Ga", 0.1675, 0.6674, 0.0569], ["Ga", 0.331, 0.9982, 0.0552], ["Ga", 0.1677, 0.1674, 0.0562], ["Ga", 0.3342, 0.5008, 0.0569], ["Ga", 0.4999, 0.8341, 0.0555], ["Ga", 0.5001, 0.3343, 0.0555], ["Ga", 0.6674, 0.6674, 0.0554], ["Ga", 0.8349, 0.0021, 0.0552], ["Ga", 0.665, 0.1654, 0.0554], ["Ga", 0.836, 0.5034, 0.0563], ["Ga", 0.0009, 0.8345, 0.0543], ["Ga", 0.9999, 0.3365, 0.0547], ["N", 0.0, 0.5, 0.0692], ["N", 0.1667, 0.8333, 0.0692], ["N", 0.0, 0.0, 0.0692], ["N", 0.1667, 0.3333, 0.0692], ["N", 0.3333, 0.6667, 0.0692], ["N", 0.3333, 0.1667, 0.0692], ["N", 0.5, 0.5, 0.0692], ["N", 0.6667, 0.8333, 0.0692], ["N", 0.5, 0.0, 0.0692], ["N", 0.6667, 0.3333, 0.0692], ["N", 0.8333, 0.6667, 0.0692], ["N", 0.8333, 0.1667, 0.0692], ["Ga", 0.0, 0.5, 0.111], ["Ga", 0.1667, 0.8333, 0.111], ["Ga", 0.0, 0.0, 0.111], ["Ga", 0.1667, 0.3333, 0.111], ["Ga", 0.3333, 0.6667, 0.111], ["Ga", 0.3333, 0.1667, 0.111], ["Ga", 0.5, 0.5, 0.111], ["Ga", 0.6667, 0.8333, 0.111], ["Ga", 0.5, 0.0, 0.111], ["Ga", 0.6667, 0.3333, 0.111], ["Ga", 0.8333, 0.6667, 0.111], ["Ga", 0.8333, 0.1667, 0.111], ["N", 0.1667, 0.6667, 0.1246], ["N", 0.3333, 1.0, 0.1246], ["N", 0.1667, 0.1667, 0.1246], ["N", 0.3333, 0.5, 0.1246], ["N", 0.5, 0.8333, 0.1246], ["N", 0.5, 0.3333, 0.1246], ["N", 0.6667, 0.6667, 0.1246], ["N", 0.8333, 1.0, 0.1246], ["N", 0.6667, 0.1667, 0.1246], ["N", 0.8333, 0.5, 0.1246], ["N", 0.0, 0.8333, 0.1246], ["N", 1.0, 0.3333, 0.1246], ["Ga", 0.1667, 0.6667, 0.1665], ["Ga", 0.3333, 1.0, 0.1665], ["Ga", 0.1667, 0.1667, 0.1665], ["Ga", 0.3333, 0.5, 0.1665], ["Ga", 0.5, 0.8333, 0.1665], ["Ga", 0.5, 0.3333, 0.1665], ["Ga", 0.6667, 0.6667, 0.1665], ["Ga", 0.8333, 1.0, 0.1665], ["Ga", 0.6667, 0.1667, 0.1665], ["Ga", 0.8333, 0.5, 0.1665], ["Ga", 0.0, 0.8333, 0.1665], ["Ga", 1.0, 0.3333, 0.1665], ["N", 0.0, 0.5, 0.1801], ["N", 0.1667, 0.8333, 0.1801], ["N", 0.0, 0.0, 0.1801], ["N", 0.1667, 0.3333, 0.1801], ["N", 0.3333, 0.6667, 0.1801], ["N", 0.3333, 0.1667, 0.1801], ["N", 0.5, 0.5, 0.1801], ["N", 0.6667, 0.8333, 0.1801], ["N", 0.5, 0.0, 0.1801], ["N", 0.6667, 0.3333, 0.1801], ["N", 0.8333, 0.6667, 0.1801], ["N", 0.8333, 0.1667, 0.1801], ["Ga", 0.0, 0.5, 0.2219], ["Ga", 0.1667, 0.8333, 0.2219], ["Ga", 0.0, 0.0, 0.2219], ["Ga", 0.1667, 0.3333, 0.2219], ["Ga", 0.3333, 0.6667, 0.2219], ["Ga", 0.3333, 0.1667, 0.2219], ["Ga", 0.5, 0.5, 0.2219], ["Ga", 0.6667, 0.8333, 0.2219], ["Ga", 0.5, 0.0, 0.2219], ["Ga", 0.6667, 0.3333, 0.2219], ["Ga", 0.8333, 0.6667, 0.2219], ["Ga", 0.8333, 0.1667, 0.2219], ["N", 0.1667, 0.6667, 0.2356], ["N", 0.3333, 1.0, 0.2356], ["N", 0.1667, 0.1667, 0.2356], ["N", 0.3333, 0.5, 0.2356], ["N", 0.5, 0.8333, 0.2356], ["N", 0.5, 0.3333, 0.2356], ["N", 0.6667, 0.6667, 0.2356], ["N", 0.8333, 1.0, 0.2356], ["N", 0.6667, 0.1667, 0.2356], ["N", 0.8333, 0.5, 0.2356], ["N", 0.0, 0.8333, 0.2356], ["N", 1.0, 0.3333, 0.2356], ["H", 0.3333, 1.0, 0.2574], ["H", 0.1667, 0.1667, 0.2574], ["H", 0.3333, 0.5, 0.2574], ["H", 0.5, 0.8333, 0.2574], ["H", 0.6667, 0.6667, 0.2574], ["H", 0.6667, 0.1667, 0.2574], ["H", 0.8333, 0.5, 0.2574], ["H", 0.0, 0.8333, 0.2574], ["H", 1.0, 0.3333, 0.2574], ["O", 0.6643, 0.3949, 0.8734], ["O", 0.0478, 0.3678, 0.6731], ["Y", 0.509, 0.7766, 0.8334], ["O", 0.2664, 0.7486, 0.8741], ["N", 0.8643, 0.4193, 0.6362], ["Y", 0.4268, 0.8203, 0.731], ["Si", 0.2557, 0.5987, 0.8798], ["O", 0.9064, 0.6011, 0.8815], ["N", 0.2802, 0.5917, 0.6408], ["O", 0.2312, 0.4562, 0.8012], ["Y", 0.2692, 0.7627, 0.9357], ["N", 0.6865, 0.8284, 0.6428], ["O", 0.7743, 0.6667, 0.9572], ["N", 0.0753, 0.1958, 0.725], ["Y", 0.0812, 0.1225, 0.6748], ["Y", 0.8707, 0.3742, 0.8773], ["Si", 0.6859, 0.8437, 0.7692], ["Si", 0.4199, 0.3438, 0.6558], ["O", 0.8066, 0.1798, 0.9588], ["O", 0.5153, 0.2947, 0.6733], ["O", 0.2246, 0.0704, 0.6924], ["O", 0.8808, 0.8935, 0.8995], ["O", 0.1667, 0.9563, 0.8709], ["O", 0.0575, 0.0991, 0.9604], ["O", 0.6353, 0.5719, 0.7006], ["O", 0.9421, 0.1554, 0.8497], ["Si", 0.8791, 0.2986, 0.6569], ["N", 0.5941, 0.7251, 0.7948], ["Y", 0.6004, 0.28, 0.8301], ["N", 0.4214, 0.7939, 0.6812], ["Y", 0.9289, 0.2802, 0.7231], ["N", 0.3994, 0.864, 0.8123], ["Y", 0.5169, 0.6472, 0.6694], ["N", 0.7705, 0.2544, 0.6865], ["Si", 0.2747, 0.7228, 0.6607], ["O", 0.9896, 0.9735, 0.6362], ["Y", 0.3709, 0.0498, 0.6652], ["O", 0.755, 0.3936, 0.9676], ["O", 0.1805, 0.7675, 0.727], ["Y", 0.2662, 0.4119, 0.7216], ["O", 0.3553, 0.0361, 0.9114], ["Si", 0.3006, 0.1889, 0.8106], ["O", 0.7071, 0.5768, 0.7539], ["Y", 1.0, 0.9858, 0.8543], ["Si", 0.1983, 0.4242, 0.6542], ["Si", 0.2214, 0.2168, 0.9419], ["N", 0.2867, 0.5847, 0.9145], ["O", 0.7509, 0.013, 0.7795], ["N", 0.9235, 0.2794, 0.7726], ["N", 0.4303, 0.3827, 0.74], ["O", 0.6512, 0.3542, 0.7224], ["Y", 0.1106, 0.521, 0.7749], ["O", 0.3578, 0.5764, 0.857], ["O", 0.1461, 0.2962, 0.6325], ["Y", 0.0027, 0.0979, 0.7697], ["Y", 0.8683, 0.6858, 0.7948], ["N", 0.7874, 0.5116, 0.8261], ["O", 0.3213, 0.1939, 0.6375], ["O", 0.0981, 0.4675, 0.8695], ["O", 0.5309, 0.0441, 0.6381], ["Si", 0.7472, 0.1615, 0.7745], ["O", 0.1569, 0.1012, 0.9144], ["O", 0.6904, 0.8472, 0.9599], ["O", 0.4978, 0.5581, 0.958], ["O", 0.2221, 0.3539, 0.9644], ["Si", 0.4349, 0.0946, 0.9416], ["Y", 0.4388, 0.5103, 0.7822], ["Si", 0.1697, 0.839, 0.7589], ["Y", 0.2956, 0.1245, 0.737], ["O", 0.8425, 0.6971, 0.6413], ["N", 0.0632, 0.6677, 0.967], ["O", 0.0009, 0.8544, 0.8232], ["N", 0.0858, 0.7106, 0.7835], ["O", 0.7234, 0.6745, 0.8636], ["N", 0.6356, 0.8258, 0.734], ["Y", 0.1829, 0.3647, 0.8419], ["Si", 0.756, 0.2861, 0.9446], ["O", 0.1093, 0.8317, 0.922], ["O", 0.6301, 0.7058, 0.9126], ["N", 0.5377, 0.4921, 0.6392], ["N", 0.6099, 0.1529, 0.7916], ["N", 0.3613, 0.0807, 0.8176], ["Y", 0.9163, 0.6256, 0.9297], ["Si", 0.7871, 0.086, 0.8657], ["O", 0.4998, 0.0721, 0.7038], ["N", 0.4204, 0.9621, 0.961], ["O", 0.5955, 0.2046, 0.9332], ["O", 0.0424, 0.5018, 0.7275], ["Si", 0.3194, 0.5, 0.9411], ["N", 0.6983, 0.9056, 0.8646], ["Y", 0.7417, 0.4886, 0.6683], ["O", 0.2253, 0.1743, 0.7794], ["Si", 0.599, 0.4677, 0.7302], ["O", 0.7144, 0.1746, 0.8543], ["O", 0.8481, 0.8618, 0.7683], ["O", 0.9116, 0.631, 0.7037], ["Si", 0.4379, 0.0128, 0.7944], ["O", 0.1799, 0.1697, 0.8335], ["O", 0.3105, 0.6204, 0.9647], ["Si", 0.8459, 0.8448, 0.6505], ["Y", 0.6522, 0.0012, 0.6666], ["Y", 0.8261, 0.7736, 0.7243], ["O", 0.3114, 0.3601, 0.9219], ["O", 0.7054, 0.1549, 0.7382], ["Si", 0.0579, 0.6348, 0.7091], ["O", 0.4316, 0.3509, 0.8142], ["N", 0.8458, 0.148, 0.6418], ["O", 0.2483, 0.8322, 0.6399], ["O", 0.3146, 0.5924, 0.7487], ["Si", 0.7691, 0.5519, 0.86], ["Si", 0.6467, 0.6922, 0.9465], ["Si", 0.1894, 0.9764, 0.9044], ["O", 0.0892, 0.9235, 0.7479], ["Si", 0.6451, 0.2113, 0.7119], ["O", 0.8692, 0.3979, 0.9226], ["Si", 0.7271, 0.7937, 0.8847], ["Y", 0.2071, 0.8442, 0.8346], ["N", 0.3475, 0.9641, 0.7611], ["Y", 0.8713, 0.0372, 0.9329], ["O", 0.1286, 0.6422, 0.6786], ["O", 0.3414, 0.1736, 0.9578], ["O", 0.883, 0.8963, 0.6839], ["O", 0.8347, 0.1456, 0.899], ["N", 0.3127, 0.3958, 0.6752]]}, "structure_after_r2scan": {"lattice_angstrom": [[9.567, 5.524, 0.0], [-9.567, 5.524, 0.0], [0.0, 0.0, 46.81]], "sites_fractional": [["Ga", 0.9808, 0.485, 0.6011], ["Ga", 0.1746, 0.8248, 0.6008], ["Ga", 0.0007, 0.9947, 0.5972], ["Ga", 0.1628, 0.3243, 0.5941], ["Ga", 0.3222, 0.6456, 0.6004], ["Ga", 0.3342, 0.1683, 0.5975], ["Ga", 0.509, 0.4964, 0.6003], ["Ga", 0.6636, 0.8269, 0.6017], ["Ga", 0.5035, 0.0007, 0.5997], ["Ga", 0.6861, 0.3331, 0.5997], ["Ga", 0.8343, 0.6674, 0.5995], ["Ga", 0.8367, 0.1559, 0.6018], ["N", 0.158, 0.6525, 0.587], ["N", 0.3335, 0.9976, 0.5867], ["N", 0.1656, 0.1583, 0.5834], ["N", 0.3375, 0.4912, 0.585], ["N", 0.4924, 0.8237, 0.5882], ["N", 0.5097, 0.3281, 0.5863], ["N", 0.6685, 0.6662, 0.5856], ["N", 0.831, 0.9907, 0.5853], ["N", 0.6729, 0.1628, 0.5856], ["N", 0.8322, 0.5055, 0.5838], ["N", 0.0077, 0.8283, 0.5867], ["N", 0.9951, 0.3284, 0.585], ["Ga", 0.1647, 0.6641, 0.5448], ["Ga", 0.3333, 0.9994, 0.5444], ["Ga", 0.1663, 0.165, 0.5425], ["Ga", 0.3352, 0.5001, 0.5437], ["Ga", 0.4995, 0.8318, 0.5452], ["Ga", 0.5025, 0.3335, 0.5444], ["Ga", 0.6672, 0.6672, 0.5443], ["Ga", 0.8322, 0.9993, 0.5442], ["Ga", 0.668, 0.1668, 0.5443], ["Ga", 0.8332, 0.5012, 0.5432], ["Ga", 0.0011, 0.8319, 0.5444], ["Ga", 0.9976, 0.3328, 0.5439], ["N", 0.0, 0.5, 0.5302], ["N", 0.1667, 0.8333, 0.5302], ["N", 0.0, 0.0, 0.5302], ["N", 0.1667, 0.3333, 0.5302], ["N", 0.3333, 0.6667, 0.5302], ["N", 0.3333, 0.1667, 0.5302], ["N", 0.5, 0.5, 0.5302], ["N", 0.6667, 0.8333, 0.5302], ["N", 0.5, 0.0, 0.5302], ["N", 0.6667, 0.3333, 0.5302], ["N", 0.8333, 0.6667, 0.5302], ["N", 0.8333, 0.1667, 0.5302], ["Ga", 0.0, 0.5, 0.4884], ["Ga", 0.1667, 0.8333, 0.4884], ["Ga", 0.0, 0.0, 0.4884], ["Ga", 0.1667, 0.3333, 0.4884], ["Ga", 0.3333, 0.6667, 0.4884], ["Ga", 0.3333, 0.1667, 0.4884], ["Ga", 0.5, 0.5, 0.4884], ["Ga", 0.6667, 0.8333, 0.4884], ["Ga", 0.5, 0.0, 0.4884], ["Ga", 0.6667, 0.3333, 0.4884], ["Ga", 0.8333, 0.6667, 0.4884], ["Ga", 0.8333, 0.1667, 0.4884], ["N", 0.1667, 0.6667, 0.4748], ["N", 0.3333, 1.0, 0.4748], ["N", 0.1667, 0.1667, 0.4748], ["N", 0.3333, 0.5, 0.4748], ["N", 0.5, 0.8333, 0.4748], ["N", 0.5, 0.3333, 0.4748], ["N", 0.6667, 0.6667, 0.4748], ["N", 0.8333, 1.0, 0.4748], ["N", 0.6667, 0.1667, 0.4748], ["N", 0.8333, 0.5, 0.4748], ["N", 0.0, 0.8333, 0.4748], ["N", 1.0, 0.3333, 0.4748], ["Ga", 0.1667, 0.6667, 0.4329], ["Ga", 0.3333, 1.0, 0.4329], ["Ga", 0.1667, 0.1667, 0.4329], ["Ga", 0.3333, 0.5, 0.4329], ["Ga", 0.5, 0.8333, 0.4329], ["Ga", 0.5, 0.3333, 0.4329], ["Ga", 0.6667, 0.6667, 0.4329], ["Ga", 0.8333, 1.0, 0.4329], ["Ga", 0.6667, 0.1667, 0.4329], ["Ga", 0.8333, 0.5, 0.4329], ["Ga", 0.0, 0.8333, 0.4329], ["Ga", 1.0, 0.3333, 0.4329], ["N", 0.0, 0.5, 0.4193], ["N", 0.1667, 0.8333, 0.4193], ["N", 0.0, 0.0, 0.4193], ["N", 0.1667, 0.3333, 0.4193], ["N", 0.3333, 0.6667, 0.4193], ["N", 0.3333, 0.1667, 0.4193], ["N", 0.5, 0.5, 0.4193], ["N", 0.6667, 0.8333, 0.4193], ["N", 0.5, 0.0, 0.4193], ["N", 0.6667, 0.3333, 0.4193], ["N", 0.8333, 0.6667, 0.4193], ["N", 0.8333, 0.1667, 0.4193], ["Ga", 0.0, 0.5, 0.3775], ["Ga", 0.1667, 0.8333, 0.3775], ["Ga", 0.0, 0.0, 0.3775], ["Ga", 0.1667, 0.3333, 0.3775], ["Ga", 0.3333, 0.6667, 0.3775], ["Ga", 0.3333, 0.1667, 0.3775], ["Ga", 0.5, 0.5, 0.3775], ["Ga", 0.6667, 0.8333, 0.3775], ["Ga", 0.5, 0.0, 0.3775], ["Ga", 0.6667, 0.3333, 0.3775], ["Ga", 0.8333, 0.6667, 0.3775], ["Ga", 0.8333, 0.1667, 0.3775], ["N", 0.1667, 0.6667, 0.3638], ["N", 0.3333, 1.0, 0.3638], ["N", 0.1667, 0.1667, 0.3638], ["N", 0.3333, 0.5, 0.3638], ["N", 0.5, 0.8333, 0.3638], ["N", 0.5, 0.3333, 0.3638], ["N", 0.6667, 0.6667, 0.3638], ["N", 0.8333, 1.0, 0.3638], ["N", 0.6667, 0.1667, 0.3638], ["N", 0.8333, 0.5, 0.3638], ["N", 0.0, 0.8333, 0.3638], ["N", 1.0, 0.3333, 0.3638], ["H", 0.3333, 1.0, 0.342], ["H", 0.1667, 0.1667, 0.342], ["H", 0.3333, 0.5, 0.342], ["H", 0.5, 0.8333, 0.342], ["H", 0.6667, 0.6667, 0.342], ["H", 0.6667, 0.1667, 0.342], ["H", 0.8333, 0.5, 0.342], ["H", 0.0, 0.8333, 0.342], ["H", 1.0, 0.3333, 0.342], ["Ga", 0.0092, 0.5266, 0.9975], ["Ga", 0.1565, 0.8148, 0.9961], ["Ga", 0.0105, 0.0166, 0.999], ["Ga", 0.167, 0.3402, 0.0024], ["Ga", 0.3333, 0.664, 0.0019], ["Ga", 0.3333, 0.1661, 0.0013], ["Ga", 0.4979, 0.5062, 0.0004], ["Ga", 0.6698, 0.8423, 0.0008], ["Ga", 0.484, 0.9918, 0.9982], ["Ga", 0.6746, 0.3439, 0.0033], ["Ga", 0.8324, 0.6707, 0.9983], ["Ga", 0.8283, 0.176, 0.9995], ["N", 0.1769, 0.6721, 0.0168], ["N", 0.3207, 0.9958, 0.0138], ["N", 0.1726, 0.1753, 0.0148], ["N", 0.3357, 0.5004, 0.0159], ["N", 0.502, 0.8361, 0.0133], ["N", 0.5007, 0.3387, 0.0123], ["N", 0.6666, 0.6718, 0.0132], ["N", 0.8385, 0.0115, 0.012], ["N", 0.6573, 0.1644, 0.0133], ["N", 0.8389, 0.5138, 0.0155], ["N", 0.9988, 0.8414, 0.0106], ["N", 0.998, 0.3444, 0.0114], ["Ga", 0.1677, 0.6676, 0.0565], ["Ga", 0.3308, 0.998, 0.055], ["Ga", 0.1676, 0.1673, 0.056], ["Ga", 0.3339, 0.5006, 0.0566], ["Ga", 0.4996, 0.8339, 0.0552], ["Ga", 0.4996, 0.3341, 0.0553], ["Ga", 0.6674, 0.6672, 0.0553], ["Ga", 0.8347, 0.0019, 0.0549], ["Ga", 0.6644, 0.1649, 0.0552], ["Ga", 0.8358, 0.5032, 0.056], ["Ga", 0.0008, 0.8342, 0.0539], ["Ga", 0.9994, 0.3362, 0.0545], ["N", 0.0, 0.5, 0.0692], ["N", 0.1667, 0.8333, 0.0692], ["N", 0.0, 0.0, 0.0692], ["N", 0.1667, 0.3333, 0.0692], ["N", 0.3333, 0.6667, 0.0692], ["N", 0.3333, 0.1667, 0.0692], ["N", 0.5, 0.5, 0.0692], ["N", 0.6667, 0.8333, 0.0692], ["N", 0.5, 0.0, 0.0692], ["N", 0.6667, 0.3333, 0.0692], ["N", 0.8333, 0.6667, 0.0692], ["N", 0.8333, 0.1667, 0.0692], ["Ga", 0.0, 0.5, 0.111], ["Ga", 0.1667, 0.8333, 0.111], ["Ga", 0.0, 0.0, 0.111], ["Ga", 0.1667, 0.3333, 0.111], ["Ga", 0.3333, 0.6667, 0.111], ["Ga", 0.3333, 0.1667, 0.111], ["Ga", 0.5, 0.5, 0.111], ["Ga", 0.6667, 0.8333, 0.111], ["Ga", 0.5, 0.0, 0.111], ["Ga", 0.6667, 0.3333, 0.111], ["Ga", 0.8333, 0.6667, 0.111], ["Ga", 0.8333, 0.1667, 0.111], ["N", 0.1667, 0.6667, 0.1246], ["N", 0.3333, 1.0, 0.1246], ["N", 0.1667, 0.1667, 0.1246], ["N", 0.3333, 0.5, 0.1246], ["N", 0.5, 0.8333, 0.1246], ["N", 0.5, 0.3333, 0.1246], ["N", 0.6667, 0.6667, 0.1246], ["N", 0.8333, 1.0, 0.1246], ["N", 0.6667, 0.1667, 0.1246], ["N", 0.8333, 0.5, 0.1246], ["N", 0.0, 0.8333, 0.1246], ["N", 1.0, 0.3333, 0.1246], ["Ga", 0.1667, 0.6667, 0.1665], ["Ga", 0.3333, 1.0, 0.1665], ["Ga", 0.1667, 0.1667, 0.1665], ["Ga", 0.3333, 0.5, 0.1665], ["Ga", 0.5, 0.8333, 0.1665], ["Ga", 0.5, 0.3333, 0.1665], ["Ga", 0.6667, 0.6667, 0.1665], ["Ga", 0.8333, 1.0, 0.1665], ["Ga", 0.6667, 0.1667, 0.1665], ["Ga", 0.8333, 0.5, 0.1665], ["Ga", 0.0, 0.8333, 0.1665], ["Ga", 1.0, 0.3333, 0.1665], ["N", 0.0, 0.5, 0.1801], ["N", 0.1667, 0.8333, 0.1801], ["N", 0.0, 0.0, 0.1801], ["N", 0.1667, 0.3333, 0.1801], ["N", 0.3333, 0.6667, 0.1801], ["N", 0.3333, 0.1667, 0.1801], ["N", 0.5, 0.5, 0.1801], ["N", 0.6667, 0.8333, 0.1801], ["N", 0.5, 0.0, 0.1801], ["N", 0.6667, 0.3333, 0.1801], ["N", 0.8333, 0.6667, 0.1801], ["N", 0.8333, 0.1667, 0.1801], ["Ga", 0.0, 0.5, 0.2219], ["Ga", 0.1667, 0.8333, 0.2219], ["Ga", 0.0, 0.0, 0.2219], ["Ga", 0.1667, 0.3333, 0.2219], ["Ga", 0.3333, 0.6667, 0.2219], ["Ga", 0.3333, 0.1667, 0.2219], ["Ga", 0.5, 0.5, 0.2219], ["Ga", 0.6667, 0.8333, 0.2219], ["Ga", 0.5, 0.0, 0.2219], ["Ga", 0.6667, 0.3333, 0.2219], ["Ga", 0.8333, 0.6667, 0.2219], ["Ga", 0.8333, 0.1667, 0.2219], ["N", 0.1667, 0.6667, 0.2356], ["N", 0.3333, 1.0, 0.2356], ["N", 0.1667, 0.1667, 0.2356], ["N", 0.3333, 0.5, 0.2356], ["N", 0.5, 0.8333, 0.2356], ["N", 0.5, 0.3333, 0.2356], ["N", 0.6667, 0.6667, 0.2356], ["N", 0.8333, 1.0, 0.2356], ["N", 0.6667, 0.1667, 0.2356], ["N", 0.8333, 0.5, 0.2356], ["N", 0.0, 0.8333, 0.2356], ["N", 1.0, 0.3333, 0.2356], ["H", 0.3333, 1.0, 0.2574], ["H", 0.1667, 0.1667, 0.2574], ["H", 0.3333, 0.5, 0.2574], ["H", 0.5, 0.8333, 0.2574], ["H", 0.6667, 0.6667, 0.2574], ["H", 0.6667, 0.1667, 0.2574], ["H", 0.8333, 0.5, 0.2574], ["H", 0.0, 0.8333, 0.2574], ["H", 1.0, 0.3333, 0.2574], ["O", 0.6476, 0.3829, 0.8729], ["O", 0.0358, 0.3623, 0.6721], ["Y", 0.4968, 0.7651, 0.8326], ["O", 0.2429, 0.7353, 0.878], ["N", 0.8487, 0.4073, 0.6347], ["Y", 0.4149, 0.8087, 0.7316], ["Si", 0.2363, 0.5852, 0.8802], ["O", 0.8883, 0.5893, 0.8818], ["N", 0.2688, 0.5838, 0.6402], ["O", 0.2132, 0.4414, 0.8009], ["Y", 0.2584, 0.7519, 0.9337], ["N", 0.6781, 0.8216, 0.6429], ["O", 0.7685, 0.6619, 0.9571], ["N", 0.0629, 0.1841, 0.7246], ["Y", 0.0697, 0.1127, 0.6759], ["Y", 0.852, 0.3618, 0.8771], ["Si", 0.6709, 0.8295, 0.7683], ["Si", 0.4102, 0.3386, 0.6561], ["O", 0.8008, 0.1756, 0.959], ["O", 0.5044, 0.2878, 0.6736], ["O", 0.2154, 0.063, 0.6927], ["O", 0.8678, 0.8844, 0.8996], ["O", 0.1506, 0.9464, 0.8714], ["O", 0.0514, 0.0915, 0.9607], ["O", 0.6261, 0.5606, 0.7009], ["O", 0.9256, 0.1432, 0.8487], ["Si", 0.8679, 0.2911, 0.6566], ["N", 0.5804, 0.713, 0.7943], ["Y", 0.5859, 0.2704, 0.8293], ["N", 0.411, 0.784, 0.6813], ["Y", 0.9159, 0.2684, 0.7228], ["N", 0.3854, 0.8531, 0.8132], ["Y", 0.5112, 0.6433, 0.6714], ["N", 0.7596, 0.2494, 0.686], ["Si", 0.2651, 0.7147, 0.6605], ["O", 0.9811, 0.9664, 0.6365], ["Y", 0.3601, 0.0434, 0.6652], ["O", 0.7395, 0.3854, 0.9669], ["O", 0.1698, 0.7548, 0.7269], ["Y", 0.2551, 0.403, 0.7218], ["O", 0.342, 0.0264, 0.9118], ["Si", 0.2847, 0.1766, 0.8106], ["O", 0.6981, 0.5662, 0.7538], ["Y", 0.9849, 0.975, 0.8536], ["Si", 0.188, 0.4169, 0.6541], ["Si", 0.2153, 0.2102, 0.9422], ["N", 0.2702, 0.567, 0.9144], ["O", 0.7318, 0.9979, 0.7784], ["N", 0.9076, 0.2638, 0.7718], ["N", 0.4182, 0.3726, 0.7402], ["O", 0.6384, 0.3428, 0.7227], ["Y", 0.0949, 0.5095, 0.7748], ["O", 0.3373, 0.5687, 0.8563], ["O", 0.1373, 0.2892, 0.6323], ["Y", 0.9855, 0.0881, 0.7699], ["Y", 0.8559, 0.6753, 0.7949], ["N", 0.7726, 0.5021, 0.826], ["O", 0.3147, 0.1892, 0.6373], ["O", 0.0796, 0.4554, 0.8694], ["O", 0.5227, 0.0383, 0.6381], ["Si", 0.7301, 0.1472, 0.7738], ["O", 0.1477, 0.0968, 0.9145], ["O", 0.6854, 0.8422, 0.96], ["O", 0.4934, 0.5523, 0.9588], ["O", 0.2091, 0.3468, 0.9638], ["Si", 0.4244, 0.0837, 0.9416], ["Y", 0.4238, 0.4988, 0.7822], ["Si", 0.156, 0.8258, 0.7587], ["Y", 0.2808, 0.1124, 0.7377], ["O", 0.835, 0.6899, 0.641], ["N", 0.0556, 0.6602, 0.9666], ["O", 0.9898, 0.8449, 0.8229], ["N", 0.0705, 0.6971, 0.7829], ["O", 0.7079, 0.664, 0.8638], ["N", 0.619, 0.8057, 0.733], ["Y", 0.1645, 0.3527, 0.8415], ["Si", 0.746, 0.2782, 0.9446], ["O", 0.0956, 0.8261, 0.9228], ["O", 0.6181, 0.6969, 0.9129], ["N", 0.5288, 0.4875, 0.6398], ["N", 0.5942, 0.1403, 0.791], ["N", 0.3448, 0.0678, 0.8173], ["Y", 0.9062, 0.6178, 0.9292], ["Si", 0.7724, 0.0756, 0.8653], ["O", 0.4901, 0.0629, 0.7026], ["N", 0.4074, 0.9498, 0.9612], ["O", 0.5857, 0.19, 0.9329], ["O", 0.0313, 0.4893, 0.7267], ["Si", 0.312, 0.4917, 0.9411], ["N", 0.6842, 0.8956, 0.8648], ["Y", 0.7309, 0.4796, 0.669], ["O", 0.2075, 0.1606, 0.7795], ["Si", 0.5873, 0.4572, 0.7306], ["O", 0.6989, 0.1635, 0.8542], ["O", 0.8347, 0.8526, 0.7677], ["O", 0.9019, 0.6195, 0.7035], ["Si", 0.4225, 0.0001, 0.7945], ["O", 0.1658, 0.1598, 0.8338], ["O", 0.3088, 0.6177, 0.9641], ["Si", 0.8374, 0.8366, 0.6507], ["Y", 0.6415, 0.9938, 0.667], ["Y", 0.821, 0.7626, 0.7247], ["O", 0.3139, 0.354, 0.9231], ["O", 0.6902, 0.1412, 0.7375], ["Si", 0.0482, 0.6236, 0.7088], ["O", 0.4171, 0.3384, 0.8135], ["N", 0.8353, 0.14, 0.6418], ["O", 0.2408, 0.8258, 0.6398], ["O", 0.2997, 0.581, 0.749], ["Si", 0.7524, 0.5405, 0.8599], ["Si", 0.6403, 0.6866, 0.9467], ["Si", 0.1762, 0.969, 0.9048], ["O", 0.0738, 0.907, 0.7468], ["Si", 0.6335, 0.2019, 0.7116], ["O", 0.8585, 0.3892, 0.9225], ["Si", 0.7139, 0.7846, 0.8848], ["Y", 0.1939, 0.8344, 0.8351], ["N", 0.333, 0.9509, 0.7612], ["Y", 0.8653, 0.0328, 0.932], ["O", 0.1185, 0.6343, 0.6781], ["O", 0.3335, 0.1647, 0.9582], ["O", 0.8729, 0.8838, 0.6841], ["O", 0.8229, 0.1368, 0.8985], ["N", 0.3009, 0.3876, 0.6752]]}, "definitions": "The barrier for holes is the channel's valence edge less the insulator's, and that for electrons is the insulator's conduction edge less the channel's. By our own rule, the glass's valence edge passes over one filled level for every 20 anions, which in oxides usually puts it 0.2 to 0.7 eV under the highest, and with nitrogen can put it further. Its conduction edge passes over up to as many empty levels that are spread over fewer than ten atoms.", "run_times": ["r²SCAN and HSE06 on the channel's crystal (4 atoms): 11 s on 16 vCPUs (Intel Xeon).", "melt, quench and vibrations of the glass with PET-MAD, 6 runs (111 atoms): 2,288 to 2,747 s each on 4 vCPUs (AMD EPYC).", "r²SCAN relaxation of the glass in the DFT code, 6 runs (111 atoms): 110 to 552 s each on 16 vCPUs (AMD EPYC, Intel Xeon).", "levels of the glass in the DFT code, once with HSE06 and twice with dielectric-dependent PBE0, 6 runs (111 atoms): 171 to 619 s each on 16 vCPUs (AMD EPYC, Intel Xeon).", "melt and quench of the insulator on the channel with PET-MAD, 10 runs (292 atoms): 843 to 2,122 s each on 16 vCPUs (AMD EPYC, Intel Xeon).", "r²SCAN relaxation of the stack in the DFT code, 10 runs (382 atoms): 373 to 959 s each on 16 vCPUs (AMD EPYC, Intel Xeon)."]}